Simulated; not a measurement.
{"formula": "Ba2CaPd4Sn3", "space_group": "P-4m2", "property": "Bader charges", "method": {"name": "r²SCAN, with Bader's analysis of the density", "program": "our DFT code", "known_error": "In our tests on over 100 crystals, our DFT code's and VASP's mean charges of an element differed by 0.01 e in the median, and by about 0.3 e at most, in perchlorates, where our DFT code's match a calculation with all the electrons."}, "notes": ["Sites are numbered by element in the order of the structure's list, and are given only where an element's atoms differ by 0.05 e or more.", "A Bader charge is not an oxidation state: in a salt it's usually smaller, and in an alloy it also counts how the atoms share the space.", "Our own script averages the atoms' charges, and gives any maximum of the density on a bond between two like atoms of a non-metal or metalloid to those atoms.", "Electrons between the atoms, as in an electride, count as an atom's unless the density has a maximum there.", "The values leave out spin–orbit coupling."], "structure": {"cell": {"a": 4.75, "c": 11.172}, "sites": [["Ba", "2g", 0, 0.5, 0.2643], ["Ca", "1a", 0, 0, 0], ["Pd", "1c", 0.5, 0.5, 0.5], ["Pd", "1d", 0, 0, 0.5], ["Pd", "2g", 0, 0.5, 0.8581], ["Sn", "1b", 0.5, 0.5, 0], ["Sn", "2g", 0, 0.5, 0.615]], "relaxed_in": "r²SCAN", "starting_structure": "a calculated one from the Alexandria database"}, "values": {"mean_charges_e": {"Ba": 1.26, "Ca": 1.31, "Pd": -0.93, "Sn": -0.05}, "charges_of_unlike_sites_e": {"Pd1": -0.72, "Pd2": -0.75, "Pd3": -1.12, "Sn1": -0.43, "Sn2": 0.14}, "mean_basin_volumes_Å3": {"Ba": 27.2, "Ca": 14.4, "Pd": 26.1, "Sn": 26.3}}, "ground_state": {"method": "r²SCAN", "program": "our DFT code", "energy_above_hull_meV_per_atom": 40, "magnetic_order": "none"}, "run_times": {"this_property": ["Our DFT code, r²SCAN single point with Bader charges (10 atoms, 384 k-points): 46 s on 4 vCPUs (AMD EPYC)."]}}